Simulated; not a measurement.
{"step": "Hf(CH3)2* → Hf(CH2)(CH3)* + H*", "face": "HfSi(210)", "about": "Part of a network of reactions for the thermal atomic layer deposition of HfSi on itself. The slab was cut from the crystal at rev-vdW-DF2's lattice (a = 6.878, b = 3.778, c = 5.234 Å), and is 6.0 Å thick, with its lowest 42% of atoms held and Si outermost. In rev-vdW-DF2 it had the lowest surface energy of 39 endings of 9 low-index faces that aren't polar, each in its smallest cell, at chemical potentials midway between those of the film's equilibria with its two neighbouring solids. In rev-vdW-DF2's tests of this slab with Cl, CO and an adatom, a finer k-mesh than the energies' moved an energy of adsorption by up to 0.004 eV (0.2%), a wider cell (where the site was the same) by 0.009 eV (0.5%), and more held layers by 0.07 eV (4.1%), where the percentages are of those energies' mean size.", "method": "Plane-wave PAW DFT in our DFT code. rev-vdW-DF2 made the structures and vibrations, from starts that learned potentials proposed, and r²SCAN+rVV10, optB88-vdW and RPBE are single points on those structures. optB88-vdW is close kin to rev-vdW-DF2, so their agreement shows little, and RPBE has no dispersion, so it binds large fragments too weakly. A star marks what is adsorbed. Each fragment is alone in its cell on a clean face, where a film that grows is crowded and rough. Energies are electronic, with no zero-point energy unless they say so. The slab is Hf24Si24, with its lowest 20 atoms held, in a cell of 1.07 nm² by 22.5 Å, with a dipole correction. Its k-mesh is 2×2 shifted for structures and 3×3 for energies, which are extrapolated from a Gaussian smearing of 0.2 eV. Each energy had a search for lower electronic states. rev-vdW-DF2's also tested for a magnet, and the other methods have spin only where it found one. Wavenumbers are with the slab held still, so by the reduced mass the stretch of a bond to one of its atoms is too low, by up to about half where that atom is much the lighter. Reactants and products are each at their lowest found, and apart, from runs that aren't among those timed here. Atoms count as bonded within 1.22 times the sum of their covalent radii plus 0.1 Å, and hollows of different stacking aren't told apart.", "search": "The learned potential PET-MAD began 18 scans and 40 guesses with the bonds half made, and refined the lowest, which it also tried at 24 other places. Another learned potential climbed from 32 copies of the lowest tops. DFT tried 4 of the lowest paths, and a lower one may exist. Moves between sites and conformers are taken to be faster than the step. One calculator jumped between all these structures, which is the likely cause of any warning on its trajectory's energy.", "known_errors": ["Against 15 barriers of small molecules on Ru, Rh, Ir and NiAl, derived from measurements (three are those of functionals that match molecular beams, one of them RPBE), the mean absolute error was 0.41 eV (46% of the mean size) in rev-vdW-DF2, 0.50 (55%) in r²SCAN+rVV10, 0.35 (39%) in optB88-vdW and 0.16 (18%) in RPBE. On average rev-vdW-DF2 put the 7 from the gas 0.56 eV (77%) too low, the 5 splittings on the surface 0.29 eV (31%) too low and the 3 recombinations 0.28 eV (22%) too high. In rev-vdW-DF2, 29 differences between them of over 0.2 eV (0.87 on average) were 58% off, and 86% had the right sign. So rev-vdW-DF2 missed our pass mark (0.2 eV and 25%, with differences under 50% off and 85% right in sign). RPBE met it. Trends between faces are barely tested. No measured case had a halogen, a precursor or a large ligand, or was on Mo or a silicide.", "In all 26 whole reactions that were checked against tabulated enthalpies (of metal halides, carbonyls and RuO₄), all four methods put the way from the gaseous precursor to the film too far uphill, by a mean 1.6 to 1.9 eV a molecule (47% to 57% of the mean size). Their spread doesn't show this error, and how it's shared among the steps is unknown.", "A random 162 steps were searched again on PET-MAD alone, about three times as hard and from another seed. In rev-vdW-DF2 its top was over 0.1 eV lower (about 14% of a typical barrier) in 24, and that much higher in 11. Only 10 of the lower ones were converged saddles that lead to the products, and those were at most 0.5 eV lower.", "As a test of the program alone, VASP made r²SCAN+rVV10 single points on the same structures for 1099 steps of smaller fragments without spin. Its barriers differed from our DFT code's by a mean 0.004 eV (0.6% of their mean size), and by at most 0.03."], "outcome": "The top is a saddle that was converged on DFT's forces, with a negative curvature along its mode. DFT relaxations from its two sides gave the structures before and after it. Those could stop at 0.05 eV/Å, so either may be a shelf and no true minimum.", "top_above_the_reactants_eV": {"rev-vdW-DF2": 1.03, "r²SCAN+rVV10": 1.08, "optB88-vdW": 1.07, "RPBE": 1.12, "range": "0.09 eV, 8% of their mean size (0.05 eV without RPBE)"}, "reaction_energy_eV": {"rev-vdW-DF2": 0.41, "r²SCAN+rVV10": 0.47, "optB88-vdW": 0.47, "RPBE": 0.7, "range": "0.29 eV, 57% of their mean size (0.06 eV without RPBE)", "signs": "agree"}, "rates": {"about": "By transition-state theory, at kT/h over the highest in free energy of the top and the two sides, with no tunnelling, diffusion or count of equivalent paths. Where two fragments meet, a constant is per site, and is to be multiplied by both coverages. The adsorbate's atoms vibrate harmonically on a rigid slab, with imaginary modes and those under 50 cm⁻¹ raised to that, which understates the entropy of what is loosely bound.", "°C": [200, 300, 400], "forward": {"rev-vdW-DF2_zero_point_change_to_the_top_eV": -0.15, "rev-vdW-DF2_prefactor_over_the_top_at_300_°C_per_s": "5.1e+12", "log10_rate_constant_per_s": {"rev-vdW-DF2": [3.3, 5.0, 6.2], "r²SCAN+rVV10": [2.8, 4.5, 5.8], "optB88-vdW": [2.9, 4.7, 5.9], "RPBE": [2.4, 4.2, 5.5], "range": [0.9, 0.8, 0.7], "range_without_RPBE": [0.5, 0.5, 0.4]}}, "backward": {"rev-vdW-DF2_zero_point_change_to_the_top_eV": -0.02, "rev-vdW-DF2_prefactor_over_the_top_at_300_°C_per_s": "1.3e+13", "log10_rate_constant_per_s": {"rev-vdW-DF2": [6.6, 7.8, 8.6], "r²SCAN+rVV10": [6.8, 7.9, 8.7], "optB88-vdW": [6.9, 8.0, 8.8], "RPBE": [8.8, 9.6, 10.2], "range": [2.2, 1.8, 1.6], "range_without_RPBE": [0.3, 0.2, 0.2]}}}, "in_rev-vdW-DF2": {"apart": {"Hf(CH3)2*": "Hf to 4 Hf and 2 Si; C to 1 Hf (×2)", "Hf(CH2)(CH3)*": "Hf to 4 Hf and 2 Si; C to 2 Hf; C to 1 Hf", "H*": "H to 2 Hf"}, "along_the_path": {"before": {"eV_against_the_top_on_the_structures_mesh": -1.04, "parting_C6–H7_Å": 1.12, "bonded": "Hf to 4 Hf and 2 Si; C to 1 Hf (×2)"}, "top": {"eV_against_the_top_on_the_structures_mesh": 0.0, "parting_C6–H7_Å": 1.75, "bonded": "Hf to 4 Hf and 2 Si; C to 1 Hf (×2); H to 1 Hf and 1 Si"}, "after": {"eV_against_the_top_on_the_structures_mesh": -0.57, "parting_C6–H7_Å": 2.79, "bonded": "Hf to 4 Hf and 2 Si; C to 1 Hf (×2); H to 2 Hf and 1 Si"}}, "at_the_top": {"bonds_to_the_slab_Å": {"Hf1–Si(s)": [2.55, 2.71], "Hf1–Hf(s)": [3.16, 3.22, 3.52, 3.65], "C2–Hf(s)": [2.54], "C6–Hf(s)": [2.39], "H7–Si(s)": [1.79], "H7–Hf(s)": [2.0]}, "own_bonds_Å": {"Hf1–C2": 2.25, "C2–H3": 1.11, "C2–H4": 1.12, "C2–H5": 1.12, "Hf1–C6": 2.18, "C6–H8": 1.1, "C6–H9": 1.12}, "bader_charge_e": -0.28, "bader_charges_e": {"Hf1": 1.5, "C2": -0.61, "H3": 0.02, "H4": -0.01, "H5": -0.02, "C6": -0.84, "H7": -0.31, "H8": 0.01, "H9": -0.01}, "work_function_eV": {"clean": 4.4, "with_it": 3.72}, "d_band_centre_of_the_bonded_atoms_when_clean_eV": 1.42, "largest_move_of_a_slab_atom_Å": 0.35, "wavenumbers_cm-1": "896i 54 82 127 142 161 239 262 313 323 349 480 502 529 554 748 866 1171 1266 1338 1348 1358 2778 2799 2849 2904 2976", "structure_Å": "Hf1 0.00 0.00 1.49; C2 -0.46 2.09 2.20; H3 -0.66 3.17 2.10; H4 0.44 2.05 2.86; H5 -1.33 1.70 2.78; C6 1.82 -1.10 1.98; H7 3.27 -1.58 1.13; H8 2.59 -0.58 2.56; H9 1.44 -1.96 2.59; Si(s) 0.06 0.04 -1.06; Hf(s) -2.62 0.08 -0.87; Hf(s) 2.46 1.29 -0.87; Hf(s) 1.88 -1.94 -0.26; Hf(s) -0.47 2.56 -0.29; Si(s) -0.90 -2.09 0.01; Si(s) 4.22 -0.64 -0.08"}}, "run_times": ["a search for a fragment's poses with the learned potential PET-MAD (57 atoms): 214 s on 16 vCPUs (AMD EPYC).", "a search for a step's saddles with the learned potential PET-MAD (57 atoms): 605 s on 16 vCPUs (AMD EPYC).", "rev-vdW-DF2 search for a saddle and its ends in our DFT code, with the learned potential PET-MAD choosing the steps, 2 runs (57 atoms): 372 to 686 s each on 16 vCPUs (AMD EPYC, Intel Xeon).", "rev-vdW-DF2 relaxation of a slab in our DFT code (48 atoms): 69 s on 16 vCPUs (Intel Xeon).", "rev-vdW-DF2 single point on a slab in our DFT code, with a search for lower electronic states, 3 runs (48 to 57 atoms): 25 to 248 s each on 16 vCPUs (AMD EPYC, Intel Xeon).", "r²SCAN+rVV10 single point on a slab in our DFT code, with a search for lower electronic states, 2 runs (48 to 57 atoms): 90 to 131 s each on 16 vCPUs (AMD EPYC, Intel Xeon).", "optB88-vdW single point on a slab in our DFT code, with a search for lower electronic states, 2 runs (48 to 57 atoms): 43 to 50 s each on 16 vCPUs (AMD EPYC).", "RPBE single point on a slab in our DFT code, with a search for lower electronic states, 2 runs (48 to 57 atoms): 24 to 28 s each on 16 vCPUs (AMD EPYC).", "searches for saddles and their ends with a learned potential, and not DFT (57 atoms): 18 s on one shared H100.", "rev-vdW-DF2 force constants of an adsorbate by finite differences in our DFT code, 2 runs (57 atoms): 279 to 302 s each on 16 vCPUs (AMD EPYC)."]}